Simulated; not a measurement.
{"formula": "SmHoCl3", "space_group": "C2/m", "property": "refractive index and optical absorption", "method": {"name": "r²SCAN+rVV10 by independent particles, moved to HSE06's gap, without excitons, local fields, phonons or spin–orbit coupling", "program": "our DFT code", "known_error": "We have no test with 4f electrons held in the core, and in our tests on 54 other crystals with direct gaps over 1.2 eV, it missed the refractive index measured below the gap by 3% on average."}, "notes": ["The 4f electrons of Sm and Ho are held in the core, so every transition from or to them is missing, and the real crystal can absorb light below these onsets.", "The onsets share the error of HSE06's gap. In our tests on six semiconductors with 4f electrons in the core, HSE06's gap was narrower than the measured one, mostly an edge of absorption, by 0.35 eV on average and by up to 0.6.", "Coordinates of k are in the reciprocal axes of the conventional cell.", "The remaining notes are on the crystal's structure and ground state.", "Sm and Ho are calculated as trivalent, with their 4f electrons held in the core, so those moments and levels are left out. Their PAW files are pslibrary's, regenerated with an added f projector that was set by agreement with VASP.", "Sm's empty 4f level may really lie below the conduction band, and narrow the gap. Sm is really divalent in salts such as its diiodide, but is held trivalent here. This crystal's salt-forming anions can't take three electrons from each Sm, so it may really hold Sm²⁺, with another gap, volume and energy, or lie above a mixture that does."], "caution": "The crystal's structure or ground state is in some doubt; see the notes after the results.", "structure": {"cell": {"a": 15.018, "b": 3.832, "c": 10.183, "beta": 117.53}, "sites": [["Sm", "4i", 0.1384, 0, 0.2931], ["Ho", "4i", 0.4105, 0, 0.0509], ["Cl", "4i", 0.0541, 0, 0.7409], ["Cl", "4i", 0.229, 0, 0.1132], ["Cl", "4i", 0.346, 0, 0.487]], "relaxed_in": "r²SCAN+rVV10", "starting_structure": "a calculated one from the Alexandria database"}, "values": {"refractive_index_at_long_wavelengths": 2.72, "electronic_permittivity": 7.4, "refractive_index_at_589_nm": 2.83, "refractive_index_at_589_nm_by_polarisation": {"at 11° from a": 1.87, "at 38° from c": 2.78, "along b": 3.82}, "birefringence_at_long_wavelengths": 0.28, "birefringence_at_589_nm": 1.956, "abbe_number": null, "onset_of_direct_absorption_at_1_per_μm_eV": 1.32, "onset_above_band_gap_eV": 0.15, "onset_of_direct_absorption_at_10_per_μm_eV": 1.48, "direct_absorption_at_589_nm_per_μm": 27, "efficiency_of_an_ideal_solar_cell_0.5_μm_thick_by_direct_absorption_percent": 28.5}, "ground_state": {"method": "r²SCAN+rVV10", "program": "our DFT code", "energy_above_hull_meV_per_atom": 1, "magnetic_order_without_4f_moments": "none"}, "notes_on_the_results": {"notes": ["Every transition is moved up by 0.42 eV, which makes the least direct gap 1.29 eV, as in HSE06. The band gap in HSE06 is 1.18 eV, and without phonons nothing is absorbed between the two.", "The transition across r²SCAN+rVV10's least direct gap, at a point near k = (0, 0.34, 0), is weak: its Kane energy 2|p|²/m is 0.05 eV, as a mean over polarisations. The first transition at that point whose mean Kane energy is 1 eV or more lies 2.97 eV higher.", "Some polarisation reaches 1 per μm at 1.29 eV, and at 1.41 eV all of them do, a spread of 0.12 eV. The first polarisation lies at 6° from a and the last perpendicular to the ab plane, 84° apart.", "Up to 8 eV, the mean ε₂, smoothed by 0.1 eV, has peaks of 7.4 at 1.6 eV, 7.8 at 2.1 eV and 3.0 at 5.4 eV.", "Light of 589 nm lies above the direct gap, so the index there is the real part of a complex one, which we haven't tested and which can change fast with the wavelength. The mean index doesn't rise from 656 nm to 486, where it is 3.30 and 2.41, so it has no Abbe number.", "The mean indices, the absorption, its onsets and the efficiency are from n and k averaged over the three principal polarisations, whose permittivities are the eigenvalues of the complex tensor. The electronic permittivity is the mean of those eigenvalues in the static limit, and so needn't be the mean index squared. At 589 nm the three polarisations have indices of 1.88, 2.77 and 3.82, and coefficients 4πk/λ of 15, 14 and 52 per μm. The principal polarisations aren't all linear here, so their indices differ from those of linear ones, which give the birefringence. The onsets that are given for single polarisations are for linear ones, which needn't be these. Where the polarisations differ much, a real film or powder can be far from their mean, depending on its grains' size and orientation.", "Sunlight (AM1.5G) offers 41.1 mA/cm² above the band gap of 1.18 eV, of which a film 500 nm thick on a mirror, with no reflection at its front, absorbs 35.2 by direct transitions. With only the radiative loss of a perfect absorber with that gap, a film's efficiency would be 28.5%.", "The remaining notes are on the crystal's structure and ground state.", "The crystal's strongest bonds, judged by their lengths, formed layers before its relaxation, and now form a three-dimensional network."]}, "run_times": {"this_property": ["Our DFT code, HSE06 single point with band energies (10 atoms, 81 k-points, bands at 11 k-points): 6.2 min on 16 vCPUs (AMD EPYC).", "Our DFT code, r²SCAN+rVV10 single point with independent-particle optics (10 atoms, 144 k-points, 111 bands, k·p interpolation between the k-points): 2.5 min on 4 vCPUs (Intel Xeon).", "Our DFT code, r²SCAN+rVV10 single point with independent-particle optics (10 atoms, 144 k-points, 1 k-point for the optics, 36 empty bands): 16 s on 16 vCPUs (Intel Xeon).", "Together these used 1.9 vCPU-hours."]}}